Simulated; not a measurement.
{"formula": "Tl3I2Br", "space_group": "Immm", "property": "relaxed structure and formation energy", "method": {"name": "r²SCAN+rVV10", "program": "our DFT code"}, "notes": ["A learned potential took the relaxation's first steps, and DFT finished it. No distortion of lower symmetry was looked for, except any that an order of spins or orbitals brings, so the crystal may be unstable against one.", "The values with spin–orbit coupling rest on a further run, with no atom moved. All the others leave it out. In our tests on six compounds, our DFT code and VASP differed by 0.01 eV per atom on average in the coupling's effect on the formation energy.", "The hull is built from a list of measured and predicted phases of these elements, in the same method. Most of those were relaxed by a learned potential and then loosely by DFT, which in a few left the potential's cell as it was.", "Without spin–orbit coupling, which lowers free atoms of Tl, Pb, Bi and Po, the cohesive energy is too high.", "A label such as Tl1 counts that element's sites, in the structure's order.", "The formation energy is relative to hcp Tl, solid I₂ and solid Br₂.", "Our list of phases has no other structure of this formula, so none was compared.", "Without spin–orbit coupling, the gap in r²SCAN+rVV10 of a halide of Tl or Pb is typically about 10% too narrow.", "With spin–orbit coupling a gap in r²SCAN+rVV10 is usually too narrow, so it needn't be nearer the real one than the gap without."], "structure": {"cell": {"a": 4.849, "b": 6.85, "c": 14.432}, "sites": [["Tl", "2a", 0, 0, 0], ["Tl", "4i", 0, 0, 0.3456], ["I", "4j", 0.5, 0, 0.172], ["Br", "2d", 0.5, 0, 0.5]], "relaxed_in": "r²SCAN+rVV10", "before_relaxation": {"source": "a calculated one from the Alexandria database", "space_group": "Immm", "cell": {"a": 4.931, "b": 7.011, "c": 14.804}, "sites": [["Tl", "2a", 0, 0, 0], ["Tl", "4i", 0, 0, 0.3436], ["I", "4j", 0.5, 0, 0.1704], ["Br", "2d", 0.5, 0, 0.5]]}}, "values": {"formation_energy_eV_per_atom": -0.771, "energy_above_hull_meV_per_atom": 30, "cohesive_energy_eV_per_atom": 2.68, "band_gap_eV": 2.21, "gap_is_direct": true, "least_direct_gap_eV": 2.21, "density_g_per_cm3": 6.56, "volume_Å3_per_atom": 39.95, "magnetic_order": "none", "formation_energy_with_spin_orbit_eV_per_atom": -0.687, "band_gap_with_spin_orbit_eV": 1.9, "least_direct_gap_with_spin_orbit_eV": 1.9, "dimensions_of_bonding": 3, "is_polar": false, "nearest_neighbours_Å": {"Tl–Br": 3.29, "Tl–I": 3.43}, "neighbours": {"Tl1": "2 Br at 3.43 Å and 4 I at 3.47 Å [TlBr₂I₄ octahedron]", "Tl2": "2 Br at 3.29 Å and 4 I (2 at 3.43 and 2 at 3.49 Å) [TlBr₂I₄ octahedron, angles 87 to 95°]", "I": "6 Tl (2 at 3.43, 2 at 3.47 and 2 at 3.49 Å)", "Br": "6 Tl (4 at 3.29 and 2 at 3.43 Å)"}, "lowest_mixture_of_other_formulas": [{"formula": "TlI", "space_group": "Cmcm", "share_of_atoms": 0.667, "formation_energy_eV_per_atom": -0.724, "structure_is_from": "the Materials Project"}, {"formula": "TlBr", "space_group": "Pm-3m", "share_of_atoms": 0.333, "formation_energy_eV_per_atom": -0.954, "structure_is_from": "the Materials Project"}], "energy_above_that_mixture_meV_per_atom": 30}, "notes_on_the_results": {"notes": ["Through its 4 I and 2 Br, each Tl shares edges with 12 Tl, and corners with 6 Tl (Tl–Br/I–Tl 172 to 180°).", "The relaxed crystal is itself among the listed phases, one from Alexandria.", "No moments survive from a start with parallel spins.", "The band gap is direct, at the zone-boundary point k = (0.5, 0.5, 0). The conduction bands are as low at the zone-boundary point k = (0, 0.5, 0.5), to within 0.01 eV. Here k is in the reciprocal axes of the conventional cell."], "on_the_method": {"known_error": "On compounds with a large volume per atom in our tests, it missed measured formation enthalpies by 0.06 eV per atom and volumes by 1.7% on average. Its competing phases and elements may have used any of our builds. Put on one zero, their energies agreed within 0.13 meV per atom in nine of ten, but about one magnetic run in fifty ended in another state."}}, "run_times": {"relaxation_and_ground_state": ["The learned potential PET-MAD, first guess at the structure, which DFT may not use (6 atoms): 10 s on 4 vCPUs (Intel Xeon).", "Our DFT code, r²SCAN+rVV10 single point, 2 runs (6 atoms): 11 s (24 k-points) and 14 s (48 k-points, spin-polarised) on 4 vCPUs (Intel Xeon).", "Our DFT code, r²SCAN+rVV10 relaxation (6 atoms, 48 k-points, 6 steps): 18 s on 4 vCPUs (Intel Xeon).", "Our DFT code, r²SCAN+rVV10 relaxation (6 atoms, 160 k-points, 4 steps): 9 s on 16 vCPUs (AMD EPYC).", "Our DFT code, r²SCAN+rVV10 single point with band energies, 2 runs (6 atoms, 48 k-points): 16 s (bands at 34 k-points) and 25 s (bands at 62 k-points) on 4 vCPUs (Intel Xeon).", "Our DFT code, r²SCAN+rVV10+SOC single point with band energies (6 atoms, 24 k-points, bands at 9 k-points): 25 s on 4 vCPUs (Intel Xeon).", "Our DFT code, r²SCAN+rVV10+SOC single point with band energies (6 atoms, 24 k-points, with a search for the band edges over many further k-points): 9 s on 16 vCPUs (AMD EPYC).", "Together these used 13 vCPU-minutes."]}}